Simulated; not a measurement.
{"formula": "Ti10GeSb6", "space_group": "P-31m", "property": "electric field gradients and quadrupole couplings", "method": {"name": "r²SCAN", "program": "dft", "known_error": "In our tests on 74 crystals, 83 quadrupole couplings of various elements lay typically 10% from the measured ones, and within 25% four times in five, though small ones can be far off."}, "notes": ["The gradients are for atoms at rest. Vzz is the tensor's principal value of largest size. A coupling is the size of eQVzz/h, for the isotope's tabulated quadrupole moment Q (Stone, IAEA, INDC(NDS)-0833, 2021). A site's number counts its element's sites in the structure's order.", "Spin–orbit coupling is left out, which can move the gradients at and beside Sb. In our tests it moved some heavy elements' by next to nothing, and Bi's in Bi₂Se₃ by over half."], "caution": "Some of these results are doubtful; see the notes after them.", "values": {"sites": {"Ti1": {"Vzz_1e21_V_per_m2": -3.56, "asymmetry": 0.0, "isotope": "49Ti", "quadrupole_coupling_size_MHz": 21.2, "highest_NQR_line_MHz": 4.55}, "Ti2": {"Vzz_1e21_V_per_m2": -2.96, "asymmetry": 0.0, "isotope": "49Ti", "quadrupole_coupling_size_MHz": 17.7, "highest_NQR_line_MHz": 3.78}, "Ti3": {"Vzz_1e21_V_per_m2": -1.77, "asymmetry": 0.76, "isotope": "49Ti", "quadrupole_coupling_size_MHz": 10.6, "highest_NQR_line_MHz": 2.13}, "Ge": {"Vzz_1e21_V_per_m2": -3.57, "asymmetry": 0.0, "isotope": "73Ge", "quadrupole_coupling_size_MHz": 16.9, "highest_NQR_line_MHz": 2.82}, "Sb": {"Vzz_1e21_V_per_m2": 10.0, "asymmetry": 0.83, "Vzz_axis": "towards a neighbouring Ti", "isotope": "121Sb", "quadrupole_coupling_size_MHz": 131, "highest_NQR_line_MHz": 35.7}}}, "structure": {"cell": {"a": 8.095, "c": 5.494}, "sites": [["Ti", "2c", "1/3", "2/3", 0], ["Ti", "2d", "1/3", "2/3", 0.5], ["Ti", "6k", 0.2581, 0, 0.2635], ["Ge", "1a", 0, 0, 0], ["Sb", "6k", 0.3884, 0, 0.7503]], "relaxed_in": "r²SCAN", "starting_structure": "a calculated one from the Alexandria database"}, "ground_state": {"method": "r²SCAN", "program": "dft", "energy_above_hull_meV_per_atom": 0, "magnetic_order": "none"}, "notes_on_the_results": {"notes": ["By Löwdin's projections, Sb's p orbital along the axis of Vzz holds 1.21 electrons, and the two across it 1.29 each on average. These counts move charge from anions to cations, so they compare only between sites with like neighbours, and to about 0.03 electron. In our tests an imbalance of under 0.2 electron followed the gradient poorly.", "At Ti1, Ti2, Ti3 and Ge, a coarser mesh of k-points may change the gradient by up to a quarter, or by 0.04 × 10²¹ V/m² where it is small.", "Where the asymmetry is near 1, Vzz's sign and axis say little."]}, "run_times": {"this_property": ["r²SCAN single point with electric field gradients, 2 runs (17 atoms): 10 s (324 k-points) and 23 s (768 k-points) on 16 vCPUs (AMD EPYC).", "r²SCAN single point (17 atoms, 324 k-points): 32 s on 16 vCPUs (AMD EPYC).", "Together these used 17 vCPU-minutes."]}}